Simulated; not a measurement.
{"formula": "Pd4Ag3Zn2", "space_group": "C2/m", "property": "Bader charges", "method": {"name": "r²SCAN, with Bader's analysis of the density", "program": "our DFT code", "known_error": "In our tests on over 100 crystals, our DFT code's and VASP's mean charges of an element differed by 0.01 e in the median, and by about 0.3 e at most, in perchlorates, where our DFT code's match a calculation with all the electrons."}, "notes": ["A Bader charge is not an oxidation state: in a salt it's usually smaller, and in an alloy it also counts how the atoms share the space.", "Our own script averages the atoms' charges, and gives any maximum of the density on a bond between two like atoms of a non-metal or metalloid to those atoms.", "Electrons between the atoms, as in an electride, count as an atom's unless the density has a maximum there."], "values": {"mean_charges_e": {"Pd": -0.28, "Ag": 0.04, "Zn": 0.5}, "mean_basin_volumes_Å3": {"Pd": 16.7, "Ag": 15.7, "Zn": 12.1}}, "structure": {"cell": {"a": 8.524, "b": 3.973, "c": 8.38, "beta": 103.64}, "sites": [["Pd", "4i", 0.0058, 0, 0.3268], ["Pd", "4i", 0.3318, 0, 0.1149], ["Ag", "2a", 0, 0, 0], ["Ag", "4i", 0.336, 0, 0.4462], ["Zn", "4i", 0.3309, 0, 0.7876]], "relaxed_in": "r²SCAN", "starting_structure": "a calculated one from the Alexandria database"}, "ground_state": {"method": "r²SCAN", "program": "our DFT code", "energy_above_hull_meV_per_atom": 93, "magnetic_order": "none"}, "run_times": {"this_property": ["Our DFT code, r²SCAN single point with Bader charges (9 atoms, 675 k-points): 14 s on 16 vCPUs (AMD EPYC)."]}}